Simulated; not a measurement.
{"pair": "C–Tl", "atomic_numbers": [6, 81], "series": ["Short-range repulsion between C and another atom", "Short-range repulsion between Tl and another atom"], "about": "The energy of two neutral atoms as they're pushed together, over that of the separate atoms in the same method. It sets how an ion scatters and slows in plasma etching, sputtering and implantation. Each value is that of the lowest electronic state found with the nuclei at rest. A real collision can be too fast to stay in that state, and can eject electrons, and in a solid the neighbours change the last few eV.", "method": "All-electron calculations in PySCF, spin-unrestricted, with scalar relativity (spin-free X2C), Gaussian nuclei, density fitting and no spin–orbit coupling. The basis is Dyall's uncontracted all-electron triple-zeta one, to which we added even-tempered diffuse functions, and d and f functions in its gaps. It has no counterpoise correction. Of the functionals, r²SCAN is the main one, and only ωB97M-V has a term for dispersion.", "search": "At each distance r²SCAN searched the spins and the numbers of filled σ, π, δ and φ orbitals, in the like double-zeta basis, with real orbitals and the symmetry C2v. It moved one electron at a time, tried the neighbouring distances' configurations and orbitals, and tried opposite spins on the two atoms. The other methods ranked up to twelve of its configurations within 2 eV of its lowest, in that basis. Its own lowest few and each of theirs were then run in the triple-zeta basis, where each method gives its lowest. They all start from r²SCAN's orbitals, so they can miss a state that it puts higher or lacks, as where Hartree–Fock would part the two spins further, or slide into another of the same symmetry. No solution's stability was tested, so one may be a saddle point, and too high. For each free atom, up to eight within 2 eV were run in every method. A d-block atom was also run from every high-spin filling of its s and d orbitals, and of their hybrids. Under about 100 eV, Hartree–Fock then made a like search of its own for the pair, and gives the lower of its two results. MP2 and CCSD(T) weren't run on that search's states.", "correlated_methods": "CCSD(T) is unrestricted MP2 in the triple-zeta basis, plus the difference between CCSD(T) and MP2 in the double-zeta one, without its highest empty orbitals. For the pair it's the lowest over the configurations that are lowest in r²SCAN, ωB97M-V or MP2. A run with an amplitude over 0.6 has broken down, and isn't counted, for the pair or for an atom. CCSD(T) also needs the same Hartree–Fock determinant in both bases. So under 100 eV it isn't given where a jump in the difference between their MP2 correlation energies suggests otherwise, as at about 0.2% of points. MP2 and CCSD(T) correlate the outer 17 of the 87 electrons, and are given only at distances where a gap still lies between those and the rest. In MP2 tests of four heavy pairs that freeze shallow shells, that raised the repulsion by up to 4% at 20 to 110 eV, and by up to 16% at a few eV.", "formulas": "ZBL, Kr–C and Molière aren't calculations of this pair. They're the general screened Coulomb formulas that simulators of sputtering and implantation use, with the last two on Firsov's screening length, as in SDTrimSP's manual (Mutzke et al., report IPP 2019-02).", "numerical_checks": "A sample of 89 pairs was searched again, about twice as widely. Atoms with open d shells are the hardest to search, and there is one such atom in 39 of those pairs, and two in 14. Of the sample's 1845 distances, the second search was over 0.05 eV lower at 5 (at worst by 0.08 eV, for Mg–La at 2.2 Å, or 4% of its energy of 2.11 eV), and the first at 4 (at worst by 0.12 eV, for Br–Zr at 2 Å, or 7.1% of its energy of -1.67 eV). At 24 test geometries of 12 pairs, a much finer grid, exact integrals on the same density, and dropping fewer nearly dependent functions each moved r²SCAN's repulsion by at most 0.004 eV, and at most 0.7%.", "lab_check": "This sort of pair hasn't been checked against measurements, which we have only for pairs of noble gases. Pairs of noble gases missed our check against 26 curves of 14 pairs, which were fitted to the scattering of fast beams between 1954 and 1974, and mostly come from one review (Leonas, Sov. Phys. Usp. 15, 266 (1973)). At the middles of those curves, from 0.4 to 78 eV, r²SCAN's closest approach is off by a mean 5.4% (the mark was 5%, the signed mean is +3.7% and the worst 13%), CCSD(T)'s by 5.4% and the ZBL formula's by 9.7%. In its changes between pairs, of a mean 0.61 Å, r²SCAN is off by 21% (the mark was a third), with the right sign in 219 of the 222 over 0.1 Å.", "doubts": ["All the methods lack spin–orbit coupling, which is strong in Tl. In rough tests of six pairs with W, Pt, Pb or Bi (smeared r²SCAN without spin, in the double-zeta basis), it raised the repulsion by 8 to 48% at 2 to 5 eV, and moved it by up to 5% near 35 eV, and by at most 0.6% over 200 eV. So the last few eV are probably too low, and the free atom's spin needn't be the real one's."], "free_atoms_in_r²SCAN": {"C": {"spin": 2, "highest_filled_level_eV": -6.57}, "Tl": {"spin": 1, "highest_filled_level_eV": -2.89}}, "energies_eV": [{"distance_Å": 0.2, "r²SCAN": 7677.6, "LDA": 7670.5, "PBE0": 7675.9, "ωB97M-V": 7677.1, "Hartree–Fock": 7676.6, "MP2": 7675.4, "CCSD(T)": 7675.8, "ZBL": 8634.9, "Kr–C": 8006.9, "Molière": 7815.9}, {"distance_Å": 0.25, "r²SCAN": 4767.6, "LDA": 4760.1, "PBE0": 4766.6, "ωB97M-V": 4768.2, "Hartree–Fock": 4770.1, "ZBL": 5320.8, "Kr–C": 4928.2, "Molière": 4939.8}, {"distance_Å": 0.3, "r²SCAN": 3127.1, "LDA": 3120.2, "PBE0": 3126.6, "ωB97M-V": 3127.9, "Hartree–Fock": 3131.2, "MP2": 3130.1, "CCSD(T)": 3130.4, "ZBL": 3470.5, "Kr–C": 3211.3, "Molière": 3335.8}, {"distance_Å": 0.35, "r²SCAN": 2115.5, "LDA": 2109.7, "PBE0": 2115.0, "ωB97M-V": 2115.9, "Hartree–Fock": 2118.4, "MP2": 2117.3, "CCSD(T)": 2117.6, "ZBL": 2361.3, "Kr–C": 2179.3, "Molière": 2357.3}, {"distance_Å": 0.4, "r²SCAN": 1480.9, "LDA": 1475.7, "PBE0": 1480.5, "ωB97M-V": 1481.1, "Hartree–Fock": 1483.3, "MP2": 1482.3, "CCSD(T)": 1482.6, "ZBL": 1660.5, "Kr–C": 1525.6, "Molière": 1719.8}, {"distance_Å": 0.45, "r²SCAN": 1070.0, "LDA": 1065.2, "PBE0": 1069.7, "ωB97M-V": 1070.4, "Hartree–Fock": 1072.6, "MP2": 1071.6, "CCSD(T)": 1071.9, "ZBL": 1199.1, "Kr–C": 1094.9, "Molière": 1283.8}, {"distance_Å": 0.5, "r²SCAN": 791.6, "LDA": 787.0, "PBE0": 791.3, "ωB97M-V": 792.0, "Hartree–Fock": 794.4, "MP2": 793.3, "CCSD(T)": 793.6, "ZBL": 885.1, "Kr–C": 802.3, "Molière": 974.7}, {"distance_Å": 0.6, "r²SCAN": 445.6, "LDA": 441.5, "PBE0": 445.2, "ωB97M-V": 445.8, "Hartree–Fock": 448.3, "MP2": 446.9, "CCSD(T)": 447.2, "ZBL": 507.6, "Kr–C": 452.8, "Molière": 582.4}, {"distance_Å": 0.7, "r²SCAN": 257.5, "LDA": 254.0, "PBE0": 257.1, "ωB97M-V": 257.5, "Hartree–Fock": 259.8, "MP2": 258.0, "CCSD(T)": 258.5, "ZBL": 306.7, "Kr–C": 269.2, "Molière": 359.6}, {"distance_Å": 0.8, "r²SCAN": 153.3, "LDA": 150.4, "PBE0": 153.0, "ωB97M-V": 153.3, "Hartree–Fock": 155.6, "MP2": 153.5, "CCSD(T)": 154.0, "ZBL": 192.6, "Kr–C": 166.4, "Molière": 227.0}, {"distance_Å": 0.9, "r²SCAN": 93.85, "LDA": 91.3, "PBE0": 93.69, "ωB97M-V": 93.83, "Hartree–Fock": 96.47, "MP2": 93.84, "CCSD(T)": 94.51, "ZBL": 124.6, "Kr–C": 105.9, "Molière": 145.7}, {"distance_Å": 1.0, "r²SCAN": 58.45, "LDA": 56.16, "PBE0": 58.38, "ωB97M-V": 58.49, "Hartree–Fock": 61.4, "MP2": 58.34, "CCSD(T)": 59.08, "ZBL": 82.63, "Kr–C": 68.92, "Molière": 94.71}, {"distance_Å": 1.1, "r²SCAN": 36.5, "LDA": 34.42, "PBE0": 36.51, "ωB97M-V": 36.65, "Hartree–Fock": 39.72, "MP2": 36.35, "CCSD(T)": 37.13, "ZBL": 55.91, "Kr–C": 45.63, "Molière": 62.19}, {"distance_Å": 1.2, "r²SCAN": 22.52, "LDA": 20.63, "PBE0": 22.6, "ωB97M-V": 22.78, "Hartree–Fock": 25.91, "MP2": 22.34, "CCSD(T)": 23.12, "ZBL": 38.52, "Kr–C": 30.61, "Molière": 41.18}, {"distance_Å": 1.3, "r²SCAN": 13.49, "LDA": 11.78, "PBE0": 13.63, "ωB97M-V": 13.86, "Hartree–Fock": 16.96, "MP2": 13.32, "CCSD(T)": 14.05, "ZBL": 26.97, "Kr–C": 20.75, "Molière": 27.45}, {"distance_Å": 1.4, "r²SCAN": 7.66, "LDA": 6.098, "PBE0": 7.828, "ωB97M-V": 8.101, "Hartree–Fock": 11.08, "MP2": 7.542, "CCSD(T)": 8.161, "ZBL": 19.17, "Kr–C": 14.18, "Molière": 18.41}, {"distance_Å": 1.5, "r²SCAN": 3.926, "LDA": 2.493, "PBE0": 4.107, "ωB97M-V": 4.41, "Hartree–Fock": 7.077, "MP2": 3.836, "CCSD(T)": 4.348, "ZBL": 13.81, "Kr–C": 9.759, "Molière": 12.41}, {"distance_Å": 1.6, "r²SCAN": 1.579, "LDA": 0.255, "PBE0": 1.757, "ωB97M-V": 2.073, "Hartree–Fock": 3.991, "MP2": 1.585, "CCSD(T)": 1.929, "ZBL": 10.07, "Kr–C": 6.752, "Molière": 8.406}, {"distance_Å": 1.8, "r²SCAN": -1.261, "LDA": -2.15, "PBE0": -1.149, "ωB97M-V": -0.893, "Hartree–Fock": 0.376, "MP2": -0.909, "CCSD(T)": -0.809, "ZBL": 5.544, "Kr–C": 3.276, "Molière": 3.899}, {"distance_Å": 2.0, "r²SCAN": -2.523, "LDA": -3.27, "PBE0": -2.411, "ωB97M-V": -2.185, "Hartree–Fock": -1.179, "MP2": -2.194, "CCSD(T)": -2.126, "ZBL": 3.173, "Kr–C": 1.611, "Molière": 1.831}], "closest_approach": {"about": "The turning point of a head-on collision with that energy in the centre-of-mass frame, by interpolating each method's energies.", "values": [{"energy_eV": 1, "distance_Å": {"r²SCAN": 1.631, "LDA": 1.561, "PBE0": 1.64, "ωB97M-V": 1.657, "Hartree–Fock": 1.751, "MP2": 1.635, "CCSD(T)": 1.652, "ZBL": 2.452, "Kr–C": 2.136, "Molière": 2.162}, "formulas'_errors_in_%_of_r²SCAN's_distance": {"ZBL": 50.4, "Kr–C": 31.0, "Molière": 32.6}, "of_the_methods_but_Hartree–Fock": {"spread_in_%_of_r²SCAN's_distance": 5.9, "against_ZBL": "all stop the atoms closer together"}}, {"energy_eV": 3, "distance_Å": {"r²SCAN": 1.535, "LDA": 1.483, "PBE0": 1.542, "ωB97M-V": 1.556, "Hartree–Fock": 1.641, "MP2": 1.532, "CCSD(T)": 1.55, "ZBL": 2.021, "Kr–C": 1.825, "Molière": 1.869}, "formulas'_errors_in_%_of_r²SCAN's_distance": {"ZBL": 31.7, "Kr–C": 18.9, "Molière": 21.8}, "of_the_methods_but_Hartree–Fock": {"spread_in_%_of_r²SCAN's_distance": 4.8, "against_ZBL": "all stop the atoms closer together"}}, {"energy_eV": 10, "distance_Å": {"r²SCAN": 1.354, "LDA": 1.327, "PBE0": 1.357, "ωB97M-V": 1.362, "Hartree–Fock": 1.424, "MP2": 1.352, "CCSD(T)": 1.364, "ZBL": 1.602, "Kr–C": 1.493, "Molière": 1.555}, "formulas'_errors_in_%_of_r²SCAN's_distance": {"ZBL": 18.3, "Kr–C": 10.3, "Molière": 14.8}, "of_the_methods_but_Hartree–Fock": {"spread_in_%_of_r²SCAN's_distance": 2.7, "against_ZBL": "all stop the atoms closer together"}}, {"energy_eV": 30, "distance_Å": {"r²SCAN": 1.141, "LDA": 1.127, "PBE0": 1.141, "ωB97M-V": 1.142, "Hartree–Fock": 1.166, "MP2": 1.14, "CCSD(T)": 1.145, "ZBL": 1.27, "Kr–C": 1.205, "Molière": 1.278}, "formulas'_errors_in_%_of_r²SCAN's_distance": {"ZBL": 11.3, "Kr–C": 5.6, "Molière": 12.0}, "of_the_methods_but_Hartree–Fock": {"spread_in_%_of_r²SCAN's_distance": 1.6, "against_ZBL": "all stop the atoms closer together"}}, {"energy_eV": 100, "distance_Å": {"r²SCAN": 0.887, "LDA": 0.881, "PBE0": 0.886, "ωB97M-V": 0.887, "Hartree–Fock": 0.892, "MP2": 0.887, "CCSD(T)": 0.888, "ZBL": 0.953, "Kr–C": 0.913, "Molière": 0.987}, "formulas'_errors_in_%_of_r²SCAN's_distance": {"ZBL": 7.5, "Kr–C": 3.0, "Molière": 11.3}, "of_the_methods_but_Hartree–Fock": {"spread_in_%_of_r²SCAN's_distance": 0.8, "against_ZBL": "all stop the atoms closer together"}}, {"energy_eV": 300, "distance_Å": {"r²SCAN": 0.672, "LDA": 0.669, "PBE0": 0.671, "ωB97M-V": 0.672, "Hartree–Fock": 0.673, "MP2": 0.672, "CCSD(T)": 0.672, "ZBL": 0.705, "Kr–C": 0.678, "Molière": 0.739}, "formulas'_errors_in_%_of_r²SCAN's_distance": {"ZBL": 4.9, "Kr–C": 1.0, "Molière": 10.0}, "of_the_methods_but_Hartree–Fock": {"spread_in_%_of_r²SCAN's_distance": 0.4, "against_ZBL": "all stop the atoms closer together"}}, {"energy_eV": 1000, "distance_Å": {"r²SCAN": 0.461, "LDA": 0.4602, "PBE0": 0.4609, "ωB97M-V": 0.461, "Hartree–Fock": 0.4614, "MP2": 0.4612, "CCSD(T)": 0.4613, "ZBL": 0.4795, "Kr–C": 0.4643, "Molière": 0.4952}, "formulas'_errors_in_%_of_r²SCAN's_distance": {"ZBL": 4.0, "Kr–C": 0.7, "Molière": 7.4}, "of_the_methods_but_Hartree–Fock": {"spread_in_%_of_r²SCAN's_distance": 0.2, "against_ZBL": "all stop the atoms closer together"}}, {"energy_eV": 3000, "distance_Å": {"r²SCAN": 0.3051, "LDA": 0.3049, "PBE0": 0.3051, "ωB97M-V": 0.3052, "Hartree–Fock": 0.3053, "MP2": 0.3053, "CCSD(T)": 0.3053, "ZBL": 0.3184, "Kr–C": 0.3085, "Molière": 0.3147}, "formulas'_errors_in_%_of_r²SCAN's_distance": {"ZBL": 4.3, "Kr–C": 1.1, "Molière": 3.1}, "of_the_methods_but_Hartree–Fock": {"spread_in_%_of_r²SCAN's_distance": 0.2, "against_ZBL": "all stop the atoms closer together"}}]}, "momentum_transfer_cross_section": {"about": "The classical scattering integral of 1 − cos θ over the impact area, at that energy in the centre-of-mass frame, by our own quadrature. A calculated curve counts only where it's positive, so the pair's attraction is left out. The nuclear stopping is the energy that the moving atom loses to one at rest, integrated over the impact area, and so is that area times half its loss in a head-on collision. It's for the elements' mean masses, and leaves out electronic stopping.", "values": [{"energy_eV": 100, "area_Å²": {"r²SCAN": 2.93, "LDA": 2.89, "PBE0": 2.93, "ωB97M-V": 2.93, "Hartree–Fock": 2.99, "MP2": 2.93, "CCSD(T)": 2.94, "ZBL": 3.41, "Kr–C": 3.13, "Molière": 3.61}, "formulas'_errors_in_%_of_r²SCAN's_area": {"ZBL": 16.4, "Kr–C": 6.6, "Molière": 23.0}, "nuclear_stopping": {"C on Tl": {"energy_in_the_laboratory_eV": 106, "eV_Å²": {"r²SCAN": 32.6, "ZBL": 37.9}}, "Tl on C": {"energy_in_the_laboratory_eV": 1802, "eV_Å²": {"r²SCAN": 554.0, "ZBL": 645.0}}}}, {"energy_eV": 300, "area_Å²": {"r²SCAN": 1.73, "LDA": 1.72, "PBE0": 1.73, "ωB97M-V": 1.73, "Hartree–Fock": 1.74, "MP2": 1.73, "CCSD(T)": 1.74, "ZBL": 1.93, "Kr–C": 1.79, "Molière": 2.12}, "formulas'_errors_in_%_of_r²SCAN's_area": {"ZBL": 11.5, "Kr–C": 3.1, "Molière": 22.1}, "nuclear_stopping": {"C on Tl": {"energy_in_the_laboratory_eV": 318, "eV_Å²": {"r²SCAN": 57.7, "ZBL": 64.3}}, "Tl on C": {"energy_in_the_laboratory_eV": 5405, "eV_Å²": {"r²SCAN": 982.0, "ZBL": 1090.0}}}}, {"energy_eV": 1000, "area_Å²": {"r²SCAN": 0.87, "LDA": 0.867, "PBE0": 0.87, "ωB97M-V": 0.87, "Hartree–Fock": 0.871, "MP2": 0.871, "CCSD(T)": 0.871, "ZBL": 0.938, "Kr–C": 0.876, "Molière": 1.02}, "formulas'_errors_in_%_of_r²SCAN's_area": {"ZBL": 7.8, "Kr–C": 0.7, "Molière": 17.7}, "nuclear_stopping": {"C on Tl": {"energy_in_the_laboratory_eV": 1059, "eV_Å²": {"r²SCAN": 96.6, "ZBL": 104.0}}, "Tl on C": {"energy_in_the_laboratory_eV": 18016, "eV_Å²": {"r²SCAN": 1640.0, "ZBL": 1770.0}}}}, {"energy_eV": 3000, "area_Å²": {"r²SCAN": 0.403, "LDA": 0.402, "PBE0": 0.403, "ωB97M-V": 0.403, "Hartree–Fock": 0.403, "MP2": 0.403, "CCSD(T)": 0.403, "ZBL": 0.437, "Kr–C": 0.41, "Molière": 0.448}, "formulas'_errors_in_%_of_r²SCAN's_area": {"ZBL": 8.4, "Kr–C": 1.8, "Molière": 11.2}, "nuclear_stopping": {"C on Tl": {"energy_in_the_laboratory_eV": 3176, "eV_Å²": {"r²SCAN": 134.0, "ZBL": 145.0}}, "Tl on C": {"energy_in_the_laboratory_eV": 54048, "eV_Å²": {"r²SCAN": 2280.0, "ZBL": 2470.0}}}}]}, "electronic_states": {"about": "In r²SCAN. The screening is the energy as a share of the bare nuclei's repulsion. The spin is the excess of electrons with one spin over those with the other, or 2S. Where S² is well over S(S + 1), the determinant mixes several spin states, and its spin needn't be the true ground state's. Other methods' spins are given where their lowest configuration's differs. A dipole is positive if the second atom's end is. The next configuration's energy is over the lowest's, and is given only where one that was run lies within 1 eV. It has to differ in its numbers of σ, π, δ or φ electrons, or of doubly filled orbitals.", "values": [{"distance_Å": 0.2, "screening": 0.219, "electrons": "31 σ, 36 π, 16 δ, 4 φ", "spin": 1, "S²": 0.75, "highest_filled_level_eV": -2.53, "dipole_D": 1.06, "starts_tried": 5}, {"distance_Å": 0.25, "screening": 0.17, "electrons": "31 σ, 36 π, 16 δ, 4 φ", "spin": 1, "S²": 0.75, "highest_filled_level_eV": -2.59, "dipole_D": 2.19, "starts_tried": 6}, {"distance_Å": 0.3, "screening": 0.134, "electrons": "31 σ, 36 π, 16 δ, 4 φ", "spin": 1, "S²": 0.76, "highest_filled_level_eV": -3.68, "dipole_D": 1.21, "starts_tried": 5}, {"distance_Å": 0.35, "screening": 0.106, "electrons": "31 σ, 36 π, 16 δ, 4 φ", "spin": 1, "S²": 0.76, "highest_filled_level_eV": -4.84, "dipole_D": 0.36, "starts_tried": 5}, {"distance_Å": 0.4, "screening": 0.0846, "electrons": "31 σ, 36 π, 16 δ, 4 φ", "spin": 1, "S²": 0.75, "highest_filled_level_eV": -5.49, "dipole_D": -0.37, "starts_tried": 6}, {"distance_Å": 0.45, "screening": 0.0688, "electrons": "31 σ, 36 π, 16 δ, 4 φ", "spin": 1, "S²": 0.75, "highest_filled_level_eV": -6.55, "dipole_D": -0.85, "starts_tried": 6}, {"distance_Å": 0.5, "screening": 0.0566, "electrons": "31 σ, 36 π, 16 δ, 4 φ", "spin": 1, "S²": 0.75, "highest_filled_level_eV": -6.15, "dipole_D": -0.72, "next_configuration_eV": 0.52, "starts_tried": 6}, {"distance_Å": 0.6, "screening": 0.0382, "electrons": "32 σ, 35 π, 16 δ, 4 φ", "spin": 1, "S²": 0.76, "highest_filled_level_eV": -5.31, "dipole_D": -2.1, "starts_tried": 6}, {"distance_Å": 0.7, "screening": 0.0258, "electrons": "32 σ, 35 π, 16 δ, 4 φ", "spin": 1, "S²": 0.76, "highest_filled_level_eV": -5.2, "dipole_D": -1.51, "starts_tried": 6}, {"distance_Å": 0.8, "screening": 0.0175, "electrons": "32 σ, 35 π, 16 δ, 4 φ", "spin": 1, "S²": 0.75, "highest_filled_level_eV": -5.26, "dipole_D": -1.05, "starts_tried": 6}, {"distance_Å": 0.9, "screening": 0.0121, "electrons": "32 σ, 35 π, 16 δ, 4 φ", "spin": 1, "S²": 0.75, "highest_filled_level_eV": -5.35, "dipole_D": -0.46, "starts_tried": 6}, {"distance_Å": 1.0, "screening": 0.00835, "electrons": "32 σ, 35 π, 16 δ, 4 φ", "spin": 1, "S²": 0.75, "highest_filled_level_eV": -5.46, "dipole_D": 0.22, "starts_tried": 6}, {"distance_Å": 1.1, "screening": 0.00574, "electrons": "32 σ, 35 π, 16 δ, 4 φ", "spin": 1, "S²": 0.75, "highest_filled_level_eV": -5.53, "dipole_D": 0.9, "starts_tried": 6}, {"distance_Å": 1.2, "screening": 0.00386, "electrons": "32 σ, 35 π, 16 δ, 4 φ", "spin": 1, "S²": 0.76, "highest_filled_level_eV": -5.55, "dipole_D": 1.47, "starts_tried": 6}, {"distance_Å": 1.3, "screening": 0.00251, "electrons": "32 σ, 35 π, 16 δ, 4 φ", "spin": 1, "S²": 0.76, "highest_filled_level_eV": -5.51, "dipole_D": 1.93, "starts_tried": 9}, {"distance_Å": 1.4, "screening": 0.00153, "electrons": "32 σ, 35 π, 16 δ, 4 φ", "spin": 1, "S²": 0.76, "highest_filled_level_eV": -5.4, "dipole_D": 2.28, "starts_tried": 10}, {"distance_Å": 1.5, "screening": 0.000841, "electrons": "32 σ, 35 π, 16 δ, 4 φ", "spin": 1, "S²": 0.76, "highest_filled_level_eV": -5.25, "dipole_D": 2.55, "next_configuration_eV": 0.89, "starts_tried": 10}, {"distance_Å": 1.6, "screening": 0.000361, "electrons": "32 σ, 35 π, 16 δ, 4 φ", "spin": 1, "S²": 0.76, "highest_filled_level_eV": -5.08, "dipole_D": 2.77, "spin_in_other_methods": {"Hartree–Fock": 3}, "next_configuration_eV": 0.32, "starts_tried": 11}, {"distance_Å": 1.8, "screening": -0.000324, "electrons": "33 σ, 34 π, 16 δ, 4 φ", "spin": 3, "S²": 3.76, "highest_filled_level_eV": -4.98, "dipole_D": 1.6, "next_configuration_eV": 0.59, "starts_tried": 13}, {"distance_Å": 2.0, "screening": -0.000721, "electrons": "33 σ, 34 π, 16 δ, 4 φ", "spin": 3, "S²": 3.76, "highest_filled_level_eV": -5.21, "dipole_D": 2.14, "starts_tried": 12}]}, "convergence_with_the_basis": [{"distance_Å": 0.3, "r²SCAN_eV": {"double_zeta": 3140.7, "triple_zeta": 3127.1, "quadruple_zeta": 3125.5}, "triple_over_quadruple_in_%": 0.1}, {"distance_Å": 0.7, "r²SCAN_eV": {"double_zeta": 262.1, "triple_zeta": 257.5, "quadruple_zeta": 256.7}, "triple_over_quadruple_in_%": 0.3}, {"distance_Å": 1.1, "r²SCAN_eV": {"double_zeta": 37.79, "triple_zeta": 36.5, "quadruple_zeta": 36.35}, "triple_over_quadruple_in_%": 0.4}, {"distance_Å": 1.5, "r²SCAN_eV": {"double_zeta": 4.19, "triple_zeta": 3.926, "quadruple_zeta": 3.896}, "triple_over_quadruple_in_%": 0.8}], "against_VASP": {"about": "How close VASP's PAW files can come. These are other runs than those above: r²SCAN without spin and with Fermi smearing of 0.3 eV, for the pair and its atoms, so that both codes treat spin and occupations alike. The values are free energies. VASP had its PBE-made files, a cubic box of 11 Å and the stated cutoff. Its error is against PySCF with all electrons, and includes those of its frozen cores, its overlapping spheres, its cutoff and its box, and that of PySCF's basis. The box's reached 3.5% in tests with Cs, at 3 eV. VASP's error is given as a percentage only where the all-electron repulsion is over 3 eV. A null is a run that didn't converge or finish, as VASP's may not where its spheres overlap far.", "values": [{"distance_Å": 0.8, "all_electrons_eV": 152.2, "VASP_eV": {"C and Tl at 400 eV": 67.69, "C and Tl_d at 400 eV": 145.1, "C_h_GW and Tl_sv_GW at 900 eV": 143.2}, "error_in_%": {"C and Tl at 400 eV": -55.5, "C and Tl_d at 400 eV": -4.7, "C_h_GW and Tl_sv_GW at 900 eV": -5.9}}, {"distance_Å": 0.9, "all_electrons_eV": 92.76, "VASP_eV": {"C and Tl at 400 eV": 48.83, "C and Tl_d at 400 eV": 94.63, "C_h_GW and Tl_sv_GW at 900 eV": 90.8}, "error_in_%": {"C and Tl at 400 eV": -47.4, "C and Tl_d at 400 eV": 2.0, "C_h_GW and Tl_sv_GW at 900 eV": -2.1}}, {"distance_Å": 1.0, "all_electrons_eV": 57.36, "VASP_eV": {"C and Tl at 400 eV": 35.66, "C and Tl_d at 400 eV": 60.77, "C_h_GW and Tl_sv_GW at 900 eV": 57.6}, "error_in_%": {"C and Tl at 400 eV": -37.8, "C and Tl_d at 400 eV": 5.9, "C_h_GW and Tl_sv_GW at 900 eV": 0.4}}, {"distance_Å": 1.1, "all_electrons_eV": 35.44, "VASP_eV": {"C and Tl at 400 eV": 26.29, "C and Tl_d at 400 eV": 38.16, "C_h_GW and Tl_sv_GW at 900 eV": 35.99}, "error_in_%": {"C and Tl at 400 eV": -25.8, "C and Tl_d at 400 eV": 7.7, "C_h_GW and Tl_sv_GW at 900 eV": 1.6}}, {"distance_Å": 1.2, "all_electrons_eV": 21.49, "VASP_eV": {"C and Tl at 400 eV": 19.17, "C and Tl_d at 400 eV": 23.18, "C_h_GW and Tl_sv_GW at 900 eV": 21.86}, "error_in_%": {"C and Tl at 400 eV": -10.8, "C and Tl_d at 400 eV": 7.9, "C_h_GW and Tl_sv_GW at 900 eV": 1.7}}, {"distance_Å": 1.3, "all_electrons_eV": 12.51, "VASP_eV": {"C and Tl at 400 eV": 13.45, "C and Tl_d at 400 eV": 13.39, "C_h_GW and Tl_sv_GW at 900 eV": 12.7}, "error_in_%": {"C and Tl at 400 eV": 7.5, "C and Tl_d at 400 eV": 7.1, "C_h_GW and Tl_sv_GW at 900 eV": 1.5}}, {"distance_Å": 1.4, "all_electrons_eV": 6.716, "VASP_eV": {"C and Tl at 400 eV": 8.842, "C and Tl_d at 400 eV": 7.124, "C_h_GW and Tl_sv_GW at 900 eV": 6.806}, "error_in_%": {"C and Tl at 400 eV": 31.7, "C and Tl_d at 400 eV": 6.1, "C_h_GW and Tl_sv_GW at 900 eV": 1.3}}, {"distance_Å": 1.5, "all_electrons_eV": 3.017, "VASP_eV": {"C and Tl at 400 eV": 5.269, "C and Tl_d at 400 eV": 3.196, "C_h_GW and Tl_sv_GW at 900 eV": 3.064}, "error_in_%": {"C and Tl at 400 eV": 74.6, "C and Tl_d at 400 eV": 5.9, "C_h_GW and Tl_sv_GW at 900 eV": 1.5}}, {"distance_Å": 1.6, "all_electrons_eV": 0.696, "VASP_eV": {"C and Tl at 400 eV": 2.638, "C and Tl_d at 400 eV": 0.778, "C_h_GW and Tl_sv_GW at 900 eV": 0.724}}, {"distance_Å": 1.8, "all_electrons_eV": -1.585, "VASP_eV": {"C and Tl at 400 eV": -0.465, "C and Tl_d at 400 eV": -1.56, "C_h_GW and Tl_sv_GW at 900 eV": -1.57}}, {"distance_Å": 2.0, "all_electrons_eV": -2.367, "VASP_eV": {"C and Tl at 400 eV": -1.823, "C and Tl_d at 400 eV": -2.357, "C_h_GW and Tl_sv_GW at 900 eV": -2.361}}]}, "run_times": ["a free atom's levels in PySCF, in r²SCAN and then Hartree–Fock, to choose its frozen core, 2 runs (1 atoms): 2 to 9 s each on 16 vCPUs (AMD EPYC).", "all-electron runs of a free atom in PySCF: a search of its configurations in r²SCAN, and then LDA, PBE0, ωB97M-V, Hartree–Fock, MP2 and CCSD(T), 2 runs (1 atoms): 6 to 54 s each on 16 vCPUs (AMD EPYC).", "all-electron runs of the pair at each distance in PySCF: a search of its configurations in r²SCAN, and then LDA, PBE0, ωB97M-V, Hartree–Fock, MP2 and CCSD(T) (2 atoms): 1,548 s on 32 vCPUs (AMD EPYC).", "a search of the pair's configurations, in all-electron Hartree–Fock in PySCF (2 atoms): 995 s on 16 vCPUs (Intel Xeon).", "all-electron r²SCAN single points without spin in PySCF, of the pair and its atoms (2 atoms): 91 s on 16 vCPUs (AMD EPYC)."]}